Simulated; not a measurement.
{"material": "amorphous P₀.₈Hf₀.₂O₂.₄ on InSb", "family": "amorphous insulators on silicon, germanium and other cubic channels", "design": {"channel": "InSb", "host": "P", "guest": "Hf", "share": 0.2, "nitrogen": 0}, "what": "one periodic stack of amorphous P₀.₈Hf₀.₂O₂.₄ and InSb(001), with two interfaces", "formula": "Hf11In48O144P44Sb40", "method": "A stack is periodic, with two abrupt interfaces on InSb(001), and has no native oxide, interlayer, hydrogen or fixed charge. Both of the channel's faces end in In. The insulator has just enough extra anions to take the electrons of the faces' cut bonds. The insulator was melted and quenched between the faces by the learned potential PET-MAD, with every mass set to 25 u, under restraints that keep the channel whole, its back bonds free of anions, the anions apart and the film unpolarised. Then r²SCAN relaxed it for up to about eight steps at one k-point, with the channel's inner planes held, and lined up the two sides by the potentials at their atoms. The insulator's edges are medians over 6 cells of the glass alone, which PET-MAD quenched and r²SCAN relaxed. They are from PBE0 with 1/ε∞ of exact exchange, in one snapshot of PET-MAD's zero-point and 300 K vibrations. The channel's edges are HSE06's at r²SCAN's lattice, with the valence edge raised as spin–orbit coupling raises r²SCAN's. The code is our DFT code, but for the channel's lattice and spin–orbit shift and the glass's ε∞, which are VASP's.", "check_against_measurements": {"summary": "This method failed its check, against internal photoemission from one group on 12 channels and photoemission from seven groups on silicon. Between channels, a change in the insulator's conduction edge over the channel's valence edge was 0.68 eV off (root mean square), where 0.5 was allowed and predicting no change gives 0.70. A change of insulator was 0.69 eV off for electrons, against 0.64, and 0.87 for holes, against 0.92. Without silica, both were about twice as far off as predicting no change. Against internal photoemission, the conduction edges of insulators other than silica lay 0.5 eV too low on silicon, on average, and 0.5 eV too high on germanium. Barriers for holes were 0.7 eV too high on average, and Al₂O₃'s and HfO₂'s on silicon 0.9 to 2.3 eV too high. Nine of the alloy channels weren't compared, SiGe among them. The channel's gap, which the barrier for electrons subtracts, is unchecked, as are the density, the permittivity and the bonds.", "properties": {}}, "caveats": ["The potential feels no long-range field, and it sets where the ions near the interface end up, and so the interface's dipole. Melting eight pairs again in r²SCAN moved their mean barriers by up to 0.7 eV, and the standard errors leave that out.", "A stack has a gap if r²SCAN gives it over 0.3 eV at its one k-point. The others are averaged in, and the mean is unsound if they are the majority.", "By our own rule, a cell is partly crystallised if its cations' strongest Bragg peak is over half a perfect crystal's. Glassy ones have 0.15 to 0.4 of it, and some lie between.", "The hybrid's gaps of these glasses can miss those of real films by about 2 eV either way. Silica's is 9.9 eV against a measured 8.9 (Afanas'ev and Stesmans, 2000)."], "caution": "Some of these results are doubtful; see the notes after them.", "this_stack": {"electron_barrier_ev": null, "hole_barrier_ev": null, "r2scan_gap_at_one_k_point_ev": 0.248}, "mean_of_all_stacks": {"electron_barrier_ev": null, "hole_barrier_ev": null, "percent_with_a_gap": 0.0}, "partly_crystallised": false, "strongest_bragg_peak_of_the_cations": 0.164, "mean_atom_of_the_channel_faces": {"bonds_to_insulator_anions": 2.75, "bonds_to_insulator_cations": 0.062, "bonds_along_the_face": 0.0, "share_with_under_four_bonds": 0.0}, "largest_force_left_ev_angstrom": 0.611, "quench_ps": 13.8, "structure_from_learned_potential": {"lattice_angstrom": [[13.113, 0.0, 0.0], [0.0, 13.113, 0.0], [0.0, 0.0, 37.607]], "sites_fractional": [["In", 0.0376, 0.0117, 0.4197], ["In", 0.2268, 0.2711, 0.4483], ["In", 0.9341, 0.5212, 0.4335], ["In", 0.2331, 0.6968, 0.4252], ["In", 0.5072, 0.0054, 0.4252], ["In", 0.7606, 0.2787, 0.4486], ["In", 0.505, 0.4793, 0.4301], ["In", 0.7166, 0.7834, 0.4746], ["Sb", 0.1231, 0.3964, 0.3942], ["Sb", 0.3652, 0.1452, 0.3959], ["Sb", 0.1372, 0.8556, 0.3816], ["Sb", 0.3903, 0.6133, 0.3853], ["Sb", 0.6414, 0.3597, 0.3904], ["Sb", 0.8869, 0.1417, 0.3923], ["Sb", 0.6452, 0.8569, 0.3977], ["Sb", 0.8388, 0.6591, 0.3905], ["In", 0.0131, 0.2612, 0.3493], ["In", 0.26, 0.0069, 0.349], ["In", 0.9915, 0.7424, 0.3467], ["In", 0.2494, 0.496, 0.3469], ["In", 0.4979, 0.2456, 0.3488], ["In", 0.7611, 0.0033, 0.3529], ["In", 0.5099, 0.7598, 0.3491], ["In", 0.7537, 0.5029, 0.3486], ["Sb", 0.125, 0.125, 0.3051], ["Sb", 0.375, 0.375, 0.3051], ["Sb", 0.125, 0.625, 0.3051], ["Sb", 0.375, 0.875, 0.3051], ["Sb", 0.625, 0.125, 0.3051], ["Sb", 0.875, 0.375, 0.3051], ["Sb", 0.625, 0.625, 0.3051], ["Sb", 0.875, 0.875, 0.3051], ["In", 0.0, 0.0, 0.2615], ["In", 0.25, 0.25, 0.2615], ["In", 0.0, 0.5, 0.2615], ["In", 0.25, 0.75, 0.2615], ["In", 0.5, 0.0, 0.2615], ["In", 0.75, 0.25, 0.2615], ["In", 0.5, 0.5, 0.2615], ["In", 0.75, 0.75, 0.2615], ["Sb", 0.125, 0.375, 0.2179], ["Sb", 0.375, 0.125, 0.2179], ["Sb", 0.125, 0.875, 0.2179], ["Sb", 0.375, 0.625, 0.2179], ["Sb", 0.625, 0.375, 0.2179], ["Sb", 0.875, 0.125, 0.2179], ["Sb", 0.625, 0.875, 0.2179], ["Sb", 0.875, 0.625, 0.2179], ["In", 0.0, 0.25, 0.1743], ["In", 0.25, 0.0, 0.1743], ["In", 0.0, 0.75, 0.1743], ["In", 0.25, 0.5, 0.1743], ["In", 0.5, 0.25, 0.1743], ["In", 0.75, 0.0, 0.1743], ["In", 0.5, 0.75, 0.1743], ["In", 0.75, 0.5, 0.1743], ["Sb", 0.125, 0.125, 0.1308], ["Sb", 0.375, 0.375, 0.1308], ["Sb", 0.125, 0.625, 0.1308], ["Sb", 0.375, 0.875, 0.1308], ["Sb", 0.625, 0.125, 0.1308], ["Sb", 0.875, 0.375, 0.1308], ["Sb", 0.625, 0.625, 0.1308], ["Sb", 0.875, 0.875, 0.1308], ["In", 0.0001, 0.0006, 0.0875], ["In", 0.2466, 0.2526, 0.0869], ["In", 0.009, 0.4911, 0.0883], ["In", 0.241, 0.7606, 0.0871], ["In", 0.497, 0.0057, 0.0871], ["In", 0.7521, 0.2463, 0.0858], ["In", 0.4949, 0.5064, 0.0891], ["In", 0.7451, 0.7556, 0.0872], ["Sb", 0.111, 0.3581, 0.0411], ["Sb", 0.3865, 0.146, 0.0452], ["Sb", 0.1144, 0.8759, 0.0432], ["Sb", 0.3778, 0.6413, 0.0456], ["Sb", 0.6101, 0.3724, 0.0493], ["Sb", 0.8764, 0.1159, 0.042], ["Sb", 0.5977, 0.8595, 0.0457], ["Sb", 0.8959, 0.6368, 0.0515], ["In", 0.0261, 0.1945, 0.9897], ["In", 0.2439, 0.0223, 0.0099], ["In", 0.9852, 0.7364, 0.9909], ["In", 0.2504, 0.4999, 0.0142], ["In", 0.4863, 0.282, 0.9914], ["In", 0.7431, 0.9634, 0.0069], ["In", 0.4572, 0.7673, 0.9884], ["In", 0.7491, 0.5103, 0.021], ["O", 0.92, 0.4716, 0.535], ["O", 0.4105, 0.4594, 0.5272], ["O", 0.296, 0.81, 0.9788], ["O", 0.8728, 0.5399, 0.766], ["P", 0.0962, 0.7974, 0.536], ["P", 0.2969, 0.9144, 0.6291], ["O", 0.2778, 0.5925, 0.7305], ["P", 0.4378, 0.9805, 0.9406], ["P", 0.4845, 0.7746, 0.8133], ["P", 0.9438, 0.881, 0.4873], ["Hf", 0.4912, 0.8262, 0.6894], ["O", 0.3528, 0.1584, 0.8874], ["O", 0.2297, 0.8186, 0.4613], ["O", 0.8271, 0.932, 0.5591], ["P", 0.0898, 0.6014, 0.4945], ["P", 0.106, 0.024, 0.881], ["O", 0.9238, 0.991, 0.5058], ["O", 0.2927, 0.3623, 0.8506], ["P", 0.6943, 0.0336, 0.4752], ["O", 0.8995, 0.7124, 0.6092], ["P", 0.1376, 0.8745, 0.6536], ["O", 0.6979, 0.6425, 0.9943], ["P", 0.7582, 0.7103, 0.9683], ["O", 0.9203, 0.4974, 0.8301], ["O", 0.0043, 0.2039, 0.5995], ["O", 0.6819, 0.4824, 0.5171], ["O", 0.9554, 0.0155, 0.6052], ["O", 0.3972, 0.4155, 0.7303], ["O", 0.962, 0.8611, 0.9573], ["O", 0.3994, 0.7051, 0.6929], ["O", 0.5801, 0.0174, 0.4773], ["O", 0.1047, 0.4983, 0.5151], ["P", 0.9537, 0.623, 0.6259], ["O", 0.0337, 0.8681, 0.6381], ["P", 0.38, 0.3037, 0.8294], ["O", 0.6519, 0.1047, 0.641], ["O", 0.3323, 0.2404, 0.7405], ["Hf", 0.3558, 0.8842, 0.543], ["O", 0.4212, 0.8129, 0.7793], ["O", 0.3891, 0.8055, 0.497], ["P", 0.7119, 0.5372, 0.4796], ["O", 0.6131, 0.5596, 0.4605], ["O", 0.9286, 0.2824, 0.951], ["O", 0.72, 0.5939, 0.7346], ["O", 0.3452, 0.039, 0.9592], ["P", 0.8275, 0.328, 0.9618], ["O", 0.1849, 0.153, 0.9817], ["O", 0.1853, 0.7448, 0.7599], ["O", 0.4098, 0.3614, 0.5862], ["O", 0.5954, 0.1558, 0.9877], ["O", 0.6706, 0.5725, 0.6716], ["P", 0.3835, 0.1036, 0.8516], ["P", 0.2068, 0.7944, 0.953], ["O", 0.4707, 0.3638, 0.4714], ["O", 0.2031, 0.9786, 0.6457], ["O", 0.4906, 0.914, 0.9685], ["O", 0.5247, 0.9067, 0.7329], ["O", 0.3867, 0.9015, 0.6528], ["Hf", 0.3936, 0.5425, 0.697], ["O", 0.5636, 0.3554, 0.5457], ["O", 0.2237, 0.3156, 0.9386], ["O", 0.5934, 0.7661, 0.8081], ["P", 0.4227, 0.9139, 0.7543], ["O", 0.2164, 0.5013, 0.9586], ["O", 0.4662, 0.7841, 0.5618], ["O", 0.7066, 0.4652, 0.6084], ["O", 0.5171, 0.6551, 0.9547], ["O", 0.3991, 0.0072, 0.7734], ["P", 0.6811, 0.1519, 0.9607], ["O", 0.3494, 0.8741, 0.7238], ["O", 0.1609, 0.0479, 0.5253], ["O", 0.6985, 0.2817, 0.6183], ["O", 0.8272, 0.1458, 0.6174], ["O", 0.3084, 0.967, 0.4943], ["O", 0.2745, 0.1537, 0.4827], ["O", 0.3891, 0.9133, 0.9121], ["P", 0.832, 0.629, 0.7447], ["P", 0.6398, 0.4119, 0.9319], ["O", 0.2748, 0.7179, 0.8494], ["P", 0.2831, 0.4125, 0.9473], ["O", 0.6249, 0.8095, 0.5208], ["O", 0.7371, 0.0511, 0.9608], ["O", 0.9567, 0.8967, 0.4485], ["O", 0.3433, 0.19, 0.8235], ["O", 0.1493, 0.9078, 0.9539], ["P", 0.3261, 0.6298, 0.8312], ["O", 0.0234, 0.822, 0.5655], ["O", 0.4972, 0.9507, 0.5399], ["O", 0.5542, 0.6594, 0.8878], ["P", 0.592, 0.6429, 0.9236], ["O", 0.8878, 0.1154, 0.5536], ["O", 0.6543, 0.1877, 0.9235], ["O", 0.4737, 0.5504, 0.6508], ["O", 0.4224, 0.2371, 0.9419], ["O", 0.0215, 0.6413, 0.7961], ["O", 0.2815, 0.3712, 0.4879], ["O", 0.7423, 0.0541, 0.5151], ["O", 0.5829, 0.36, 0.9026], ["O", 0.0553, 0.0784, 0.8525], ["P", 0.9933, 0.2926, 0.4777], ["O", 0.1856, 0.6544, 0.6738], ["O", 0.3592, 0.3992, 0.9787], ["P", 0.3306, 0.8681, 0.4692], ["O", 0.7201, 0.1237, 0.4524], ["P", 0.5563, 0.8525, 0.549], ["P", 0.0328, 0.9468, 0.9481], ["O", 0.2908, 0.4495, 0.6674], ["O", 0.6817, 0.1384, 0.5731], ["P", 0.6579, 0.823, 0.6182], ["P", 0.4197, 0.3214, 0.7516], ["O", 0.7854, 0.4644, 0.4607], ["O", 0.8681, 0.8043, 0.4995], ["O", 0.4392, 0.8309, 0.845], ["P", 0.2814, 0.4623, 0.875], ["O", 0.2407, 0.7758, 0.9154], ["Hf", 0.9114, 0.8681, 0.6012], ["O", 0.1758, 0.4897, 0.8799], ["O", 0.7614, 0.6371, 0.4899], ["P", 0.0857, 0.6012, 0.6818], ["P", 0.9263, 0.1254, 0.596], ["O", 0.6241, 0.8791, 0.5827], ["P", 0.7605, 0.3667, 0.6], ["O", 0.5193, 0.2756, 0.7556], ["P", 0.2277, 0.3546, 0.6675], ["O", 0.6096, 0.729, 0.7042], ["P", 0.4688, 0.424, 0.5619], ["O", 0.5085, 0.0582, 0.9245], ["Hf", 0.2553, 0.746, 0.7151], ["O", 0.8394, 0.4067, 0.9907], ["O", 0.7517, 0.9382, 0.4638], ["O", 0.1688, 0.928, 0.8725], ["O", 0.4309, 0.6597, 0.8153], ["P", 0.6692, 0.3673, 0.5282], ["O", 0.7595, 0.3771, 0.9308], ["O", 0.683, 0.2961, 0.4982], ["O", 0.0411, 0.5771, 0.6039], ["P", 0.9777, 0.5325, 0.7995], ["P", 0.0221, 0.427, 0.5361], ["O", 0.4988, 0.1086, 0.8544], ["O", 0.9906, 0.3942, 0.4584], ["Hf", 0.5934, 0.5646, 0.6226], ["P", 0.3829, 0.4271, 0.487], ["O", 0.1687, 0.0912, 0.9078], ["Hf", 0.5132, 0.208, 0.8995], ["O", 0.2237, 0.8144, 0.6299], ["O", 0.0737, 0.4936, 0.6676], ["O", 0.5989, 0.3894, 0.9686], ["P", 0.2101, 0.0598, 0.4904], ["O", 0.0201, 0.974, 0.9082], ["P", 0.6282, 0.6146, 0.7062], ["O", 0.0338, 0.3194, 0.5168], ["O", 0.3209, 0.9465, 0.5918], ["O", 0.893, 0.5299, 0.6366], ["O", 0.1801, 0.616, 0.4708], ["P", 0.2498, 0.2243, 0.7105], ["O", 0.2595, 0.5724, 0.8058], ["O", 0.1467, 0.8478, 0.6919], ["O", 0.8637, 0.6669, 0.9607], ["O", 0.7509, 0.3487, 0.5578], ["O", 0.3912, 0.8956, 0.4368], ["O", 0.6448, 0.7085, 0.6115], ["O", 0.1974, 0.1279, 0.714], ["O", 0.2996, 0.2537, 0.6719], ["O", 0.7664, 0.8197, 0.9813], ["O", 0.1557, 0.0238, 0.4568], ["O", 0.0908, 0.6802, 0.5275], ["O", 0.8886, 0.2445, 0.4805], ["Hf", 0.271, 0.167, 0.9365], ["O", 0.5892, 0.8576, 0.6479], ["O", 0.1297, 0.7171, 0.9669], ["O", 0.522, 0.5198, 0.5761], ["Hf", 0.306, 0.8595, 0.8719], ["O", 0.0167, 0.0385, 0.9714], ["O", 0.7681, 0.8567, 0.6235], ["O", 0.0733, 0.2214, 0.4626], ["O", 0.1482, 0.3413, 0.639], ["Hf", 0.0161, 0.4239, 0.6206], ["O", 0.0554, 0.8531, 0.5018], ["O", 0.5372, 0.5586, 0.7211], ["O", 0.2057, 0.823, 0.5432], ["O", 0.1831, 0.3292, 0.7072], ["O", 0.6472, 0.5299, 0.9273], ["P", 0.8411, 0.0218, 0.5347], ["O", 0.3764, 0.3539, 0.7924], ["O", 0.3307, 0.0055, 0.846], ["O", 0.8725, 0.3597, 0.608], ["O", 0.6914, 0.7109, 0.9326], ["O", 0.3432, 0.4379, 0.9112], ["Hf", 0.1531, 0.5994, 0.7663], ["O", 0.7597, 0.2371, 0.9765], ["O", 0.4732, 0.3066, 0.8519], ["O", 0.381, 0.5269, 0.466], ["O", 0.9885, 0.612, 0.4766], ["O", 0.0586, 0.4691, 0.7801], ["O", 0.3584, 0.5439, 0.8598], ["O", 0.0599, 0.6048, 0.721], ["P", 0.7017, 0.1545, 0.6111], ["O", 0.0726, 0.4047, 0.5716], ["O", 0.0002, 0.6694, 0.6621]]}, "structure_after_r2scan": {"lattice_angstrom": [[13.113, 0.0, 0.0], [0.0, 13.113, 0.0], [0.0, 0.0, 37.607]], "sites_fractional": [["In", 0.0294, 0.0105, 0.4262], ["In", 0.2084, 0.2885, 0.4527], ["In", 0.8872, 0.5529, 0.446], ["In", 0.2255, 0.687, 0.4348], ["In", 0.5007, 0.0041, 0.4276], ["In", 0.7308, 0.2941, 0.4511], ["In", 0.4899, 0.4903, 0.4269], ["In", 0.6861, 0.8076, 0.4887], ["Sb", 0.137, 0.3794, 0.3896], ["Sb", 0.3576, 0.1393, 0.3963], ["Sb", 0.1288, 0.8535, 0.3887], ["Sb", 0.3816, 0.6304, 0.3866], ["Sb", 0.6286, 0.3651, 0.3908], ["Sb", 0.8816, 0.1423, 0.3968], ["Sb", 0.6499, 0.8624, 0.3994], ["Sb", 0.8342, 0.6627, 0.3877], ["In", 0.0031, 0.2511, 0.3495], ["In", 0.2517, 0.9987, 0.3501], ["In", 0.9945, 0.7468, 0.3467], ["In", 0.255, 0.5041, 0.3465], ["In", 0.4913, 0.2397, 0.3489], ["In", 0.7637, 0.0068, 0.3531], ["In", 0.5162, 0.7666, 0.3494], ["In", 0.7512, 0.5005, 0.3486], ["Sb", 0.125, 0.125, 0.3051], ["Sb", 0.375, 0.375, 0.3051], ["Sb", 0.125, 0.625, 0.3051], ["Sb", 0.375, 0.875, 0.3051], ["Sb", 0.625, 0.125, 0.3051], ["Sb", 0.875, 0.375, 0.3051], ["Sb", 0.625, 0.625, 0.3051], ["Sb", 0.875, 0.875, 0.3051], ["In", 0.0, 0.0, 0.2615], ["In", 0.25, 0.25, 0.2615], ["In", 0.0, 0.5, 0.2615], ["In", 0.25, 0.75, 0.2615], ["In", 0.5, 0.0, 0.2615], ["In", 0.75, 0.25, 0.2615], ["In", 0.5, 0.5, 0.2615], ["In", 0.75, 0.75, 0.2615], ["Sb", 0.125, 0.375, 0.2179], ["Sb", 0.375, 0.125, 0.2179], ["Sb", 0.125, 0.875, 0.2179], ["Sb", 0.375, 0.625, 0.2179], ["Sb", 0.625, 0.375, 0.2179], ["Sb", 0.875, 0.125, 0.2179], ["Sb", 0.625, 0.875, 0.2179], ["Sb", 0.875, 0.625, 0.2179], ["In", 0.0, 0.25, 0.1743], ["In", 0.25, 0.0, 0.1743], ["In", 0.0, 0.75, 0.1743], ["In", 0.25, 0.5, 0.1743], ["In", 0.5, 0.25, 0.1743], ["In", 0.75, 0.0, 0.1743], ["In", 0.5, 0.75, 0.1743], ["In", 0.75, 0.5, 0.1743], ["Sb", 0.125, 0.125, 0.1308], ["Sb", 0.375, 0.375, 0.1308], ["Sb", 0.125, 0.625, 0.1308], ["Sb", 0.375, 0.875, 0.1308], ["Sb", 0.625, 0.125, 0.1308], ["Sb", 0.875, 0.375, 0.1308], ["Sb", 0.625, 0.625, 0.1308], ["Sb", 0.875, 0.875, 0.1308], ["In", 0.0038, 0.9964, 0.0868], ["In", 0.2486, 0.2506, 0.0868], ["In", 0.0107, 0.4891, 0.0883], ["In", 0.2451, 0.7566, 0.0861], ["In", 0.5027, 0.9993, 0.0865], ["In", 0.7544, 0.2434, 0.0848], ["In", 0.4988, 0.5021, 0.0886], ["In", 0.7454, 0.7548, 0.0869], ["Sb", 0.1077, 0.3513, 0.0407], ["Sb", 0.3898, 0.1413, 0.045], ["Sb", 0.115, 0.8677, 0.0408], ["Sb", 0.3793, 0.6328, 0.0432], ["Sb", 0.6093, 0.3657, 0.0471], ["Sb", 0.8741, 0.1052, 0.0402], ["Sb", 0.5953, 0.8488, 0.0433], ["Sb", 0.8926, 0.6307, 0.0499], ["In", 0.0228, 0.1845, 0.9887], ["In", 0.2434, 0.0202, 0.0108], ["In", 0.9769, 0.7217, 0.9882], ["In", 0.2491, 0.4897, 0.0136], ["In", 0.4856, 0.2702, 0.9896], ["In", 0.7436, 0.9485, 0.0043], ["In", 0.4539, 0.749, 0.9838], ["In", 0.748, 0.5025, 0.0182], ["O", 0.8799, 0.4804, 0.5315], ["O", 0.3867, 0.4921, 0.5241], ["O", 0.2893, 0.7875, 0.976], ["O", 0.8324, 0.5568, 0.7743], ["P", 0.0627, 0.8192, 0.547], ["P", 0.2519, 0.9202, 0.6388], ["O", 0.235, 0.5806, 0.7319], ["P", 0.4293, 0.9673, 0.9395], ["P", 0.4588, 0.7617, 0.8117], ["P", 0.9162, 0.9041, 0.4974], ["Hf", 0.4514, 0.823, 0.6956], ["O", 0.346, 0.1398, 0.8868], ["O", 0.2397, 0.8363, 0.4554], ["O", 0.792, 0.9498, 0.5682], ["P", 0.0534, 0.6322, 0.5049], ["P", 0.0982, 0.0167, 0.8818], ["O", 0.8931, 0.0123, 0.5166], ["O", 0.278, 0.3505, 0.8507], ["P", 0.6721, 0.0542, 0.482], ["O", 0.8712, 0.7261, 0.611], ["P", 0.0937, 0.881, 0.6641], ["O", 0.691, 0.6297, 0.9898], ["P", 0.7524, 0.6971, 0.9641], ["O", 0.8809, 0.506, 0.8375], ["O", 0.9654, 0.2244, 0.6104], ["O", 0.6486, 0.4981, 0.5224], ["O", 0.9227, 0.0331, 0.6146], ["O", 0.3643, 0.4042, 0.7303], ["O", 0.9548, 0.8519, 0.9574], ["O", 0.3601, 0.6992, 0.6977], ["O", 0.5575, 0.0459, 0.4811], ["O", 0.068, 0.526, 0.5233], ["P", 0.9166, 0.6316, 0.628], ["O", 0.9878, 0.8827, 0.6501], ["P", 0.3645, 0.2906, 0.8297], ["O", 0.6176, 0.1175, 0.6539], ["O", 0.2736, 0.2437, 0.7442], ["Hf", 0.3133, 0.9162, 0.5531], ["O", 0.3829, 0.8258, 0.7866], ["O", 0.3508, 0.8353, 0.5082], ["P", 0.6717, 0.5554, 0.4852], ["O", 0.5725, 0.5718, 0.4661], ["O", 0.9254, 0.268, 0.9491], ["O", 0.6847, 0.5918, 0.7378], ["O", 0.3399, 0.0288, 0.9585], ["P", 0.824, 0.3137, 0.9594], ["O", 0.1832, 0.1496, 0.9819], ["O", 0.1543, 0.7318, 0.7655], ["O", 0.359, 0.3855, 0.5816], ["O", 0.5916, 0.1403, 0.9855], ["O", 0.6324, 0.5786, 0.6748], ["P", 0.3752, 0.0892, 0.8505], ["P", 0.1987, 0.7762, 0.9509], ["O", 0.4233, 0.3961, 0.4665], ["O", 0.1633, 0.9836, 0.6587], ["O", 0.4827, 0.8993, 0.9667], ["O", 0.4833, 0.9098, 0.7373], ["O", 0.3444, 0.8965, 0.6598], ["Hf", 0.3569, 0.5368, 0.7005], ["O", 0.5218, 0.3734, 0.5466], ["O", 0.2198, 0.3071, 0.9366], ["O", 0.5614, 0.7499, 0.7978], ["P", 0.3802, 0.9169, 0.7581], ["O", 0.2107, 0.4918, 0.958], ["O", 0.4265, 0.8096, 0.5732], ["O", 0.6569, 0.4677, 0.6113], ["O", 0.5118, 0.6426, 0.9466], ["O", 0.349, 0.015, 0.772], ["P", 0.6778, 0.1368, 0.9588], ["O", 0.3101, 0.865, 0.7289], ["O", 0.2251, 0.0287, 0.5298], ["O", 0.6516, 0.2839, 0.6212], ["O", 0.792, 0.1604, 0.6292], ["O", 0.3218, 0.0, 0.4757], ["O", 0.2567, 0.1745, 0.4873], ["O", 0.3767, 0.901, 0.9114], ["P", 0.7718, 0.6461, 0.7601], ["P", 0.6388, 0.3944, 0.9282], ["O", 0.2528, 0.7083, 0.8459], ["P", 0.2777, 0.4041, 0.9463], ["O", 0.5825, 0.8305, 0.5305], ["O", 0.7357, 0.0371, 0.9587], ["O", 0.9307, 0.9204, 0.4587], ["O", 0.3286, 0.177, 0.8237], ["O", 0.1438, 0.8902, 0.9519], ["P", 0.3004, 0.6174, 0.8284], ["O", 0.9935, 0.855, 0.5761], ["O", 0.4603, 0.9751, 0.5496], ["O", 0.562, 0.6341, 0.8806], ["P", 0.5922, 0.6246, 0.9176], ["O", 0.8525, 0.1356, 0.5642], ["O", 0.6495, 0.1703, 0.9214], ["O", 0.4355, 0.5522, 0.6539], ["O", 0.4194, 0.2253, 0.9396], ["O", 0.9928, 0.642, 0.8036], ["O", 0.2447, 0.4003, 0.4907], ["O", 0.7129, 0.0756, 0.5227], ["O", 0.5823, 0.3425, 0.8988], ["O", 0.0494, 0.0705, 0.8528], ["P", 0.9727, 0.3232, 0.4744], ["O", 0.1399, 0.6527, 0.6772], ["O", 0.3561, 0.39, 0.9766], ["P", 0.336, 0.8787, 0.4711], ["O", 0.7136, 0.1373, 0.4589], ["P", 0.5154, 0.8751, 0.5594], ["P", 0.0294, 0.9346, 0.9483], ["O", 0.2522, 0.451, 0.6691], ["O", 0.6528, 0.1204, 0.5852], ["P", 0.6198, 0.8343, 0.6259], ["P", 0.3793, 0.3061, 0.7506], ["O", 0.7473, 0.4869, 0.4651], ["O", 0.8417, 0.825, 0.5094], ["O", 0.4333, 0.8014, 0.8485], ["P", 0.2687, 0.4525, 0.8744], ["O", 0.2311, 0.758, 0.913], ["Hf", 0.8745, 0.8839, 0.6108], ["O", 0.1633, 0.4804, 0.8796], ["O", 0.7216, 0.6555, 0.4955], ["P", 0.0391, 0.6023, 0.6861], ["P", 0.89, 0.1425, 0.6071], ["O", 0.5895, 0.8981, 0.5918], ["P", 0.7128, 0.3703, 0.6036], ["O", 0.4693, 0.2433, 0.7474], ["P", 0.1833, 0.3605, 0.6698], ["O", 0.5691, 0.7276, 0.7103], ["P", 0.4277, 0.4484, 0.5609], ["O", 0.5009, 0.0422, 0.9222], ["Hf", 0.2154, 0.7368, 0.7196], ["O", 0.8331, 0.394, 0.9878], ["O", 0.7238, 0.9537, 0.4727], ["O", 0.1627, 0.9214, 0.8734], ["O", 0.3997, 0.6497, 0.8086], ["P", 0.6296, 0.3819, 0.5309], ["O", 0.7586, 0.3598, 0.9273], ["O", 0.6446, 0.3156, 0.4995], ["O", 0.0064, 0.5827, 0.6081], ["P", 0.9374, 0.5388, 0.8065], ["P", 0.9841, 0.4436, 0.5371], ["O", 0.4904, 0.0979, 0.8512], ["O", 0.9745, 0.4227, 0.4529], ["Hf", 0.5531, 0.5752, 0.6262], ["P", 0.342, 0.4623, 0.4857], ["O", 0.1603, 0.0836, 0.9087], ["Hf", 0.5088, 0.1923, 0.8978], ["O", 0.1742, 0.824, 0.6372], ["O", 0.0216, 0.4947, 0.6721], ["O", 0.5979, 0.371, 0.9648], ["P", 0.2252, 0.0645, 0.4909], ["O", 0.013, 0.9652, 0.9088], ["P", 0.5912, 0.6136, 0.7105], ["O", 0.0144, 0.348, 0.5134], ["O", 0.2732, 0.9637, 0.6028], ["O", 0.8482, 0.5408, 0.6347], ["O", 0.1463, 0.6589, 0.4842], ["P", 0.1929, 0.2308, 0.7138], ["O", 0.2298, 0.556, 0.8054], ["O", 0.1048, 0.8435, 0.7011], ["O", 0.8588, 0.6542, 0.9573], ["O", 0.7064, 0.3528, 0.5609], ["O", 0.4291, 0.8687, 0.4477], ["O", 0.6039, 0.7212, 0.6169], ["O", 0.1324, 0.1394, 0.7166], ["O", 0.2472, 0.2553, 0.6753], ["O", 0.7569, 0.8072, 0.9761], ["O", 0.1302, 0.0359, 0.4707], ["O", 0.042, 0.7037, 0.5393], ["O", 0.8661, 0.2812, 0.4789], ["Hf", 0.2664, 0.1583, 0.936], ["O", 0.5506, 0.8652, 0.6561], ["O", 0.1199, 0.6998, 0.9641], ["O", 0.4828, 0.5383, 0.5781], ["Hf", 0.2942, 0.8455, 0.8716], ["O", 0.021, 0.0254, 0.9724], ["O", 0.7313, 0.8635, 0.6322], ["O", 0.0494, 0.2472, 0.4603], ["O", 0.107, 0.3515, 0.6402], ["Hf", 0.9703, 0.4278, 0.6236], ["O", 0.0283, 0.877, 0.5121], ["O", 0.5019, 0.5528, 0.7243], ["O", 0.174, 0.8335, 0.5532], ["O", 0.1342, 0.3404, 0.7091], ["O", 0.6463, 0.5123, 0.9243], ["P", 0.8068, 0.0418, 0.5449], ["O", 0.3599, 0.3414, 0.7926], ["O", 0.3284, 0.9882, 0.844], ["O", 0.8244, 0.3658, 0.6115], ["O", 0.6895, 0.694, 0.9276], ["O", 0.335, 0.4325, 0.9095], ["Hf", 0.1131, 0.5883, 0.7704], ["O", 0.7555, 0.2232, 0.974], ["O", 0.4593, 0.2957, 0.851], ["O", 0.3304, 0.5619, 0.466], ["O", 0.9549, 0.6418, 0.485], ["O", 0.0086, 0.4696, 0.7848], ["O", 0.3419, 0.5346, 0.8565], ["O", 0.0174, 0.6074, 0.7256], ["P", 0.6666, 0.1561, 0.622], ["O", 0.0196, 0.4111, 0.5736], ["O", 0.9548, 0.6716, 0.6661]]}, "definitions": "The barrier for holes is the channel's valence edge less the insulator's, and that for electrons is the insulator's conduction edge less the channel's. By our own rule, the glass's valence edge passes over one filled level for every 20 anions, which in oxides usually puts it 0.2 to 0.7 eV under the highest, and with nitrogen can put it further. Its conduction edge passes over up to as many empty levels that are spread over fewer than ten atoms.", "notes_on_the_results": {"caveats": ["The channel has next to no gap in this calculation, and any that the real one has would lower the barrier for electrons."], "why_null": "Most of this design's stacks have no gap, so charge can cross their interfaces and pin the line-up. The mean barriers are left null, as are those of each stack with no gap."}, "run_times": ["r²SCAN and HSE06 on the channel's crystal in our DFT code (8 atoms): 59 s on 16 vCPUs (AMD EPYC).", "melt, quench and vibrations of the glass with PET-MAD, 6 runs (102 atoms): 901 to 1,815 s each on 4 vCPUs (AMD EPYC, Intel Xeon).", "r²SCAN relaxation of the glass in our DFT code, 6 runs (102 atoms): 179 to 1,545 s each on 16 vCPUs (AMD EPYC, Intel Xeon).", "levels of the glass in our DFT code, once with HSE06 and twice with dielectric-dependent PBE0, 6 runs (102 atoms): 426 to 597 s each on 16 vCPUs (Intel Xeon).", "melt and quench of the insulator on the channel with PET-MAD, 10 runs (287 atoms): 837 to 1,986 s each on 16 vCPUs (AMD EPYC, Intel Xeon).", "r²SCAN relaxation of the stack in our DFT code, 10 runs (287 atoms): 647 to 1,644 s each on 16 vCPUs (AMD EPYC, Intel Xeon)."]}